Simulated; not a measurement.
{"formula": "KZnInCl4", "space_group": "P2_1/m", "property": "electric field gradients and quadrupole couplings", "method": {"name": "r²SCAN+rVV10", "program": "dft", "known_error": "In our tests on 74 crystals, 83 quadrupole couplings of various elements lay typically 10% from the measured ones, and within 25% four times in five, though small ones can be far off."}, "notes": ["The gradients are for atoms at rest. Vzz is the tensor's principal value of largest size. A coupling is the size of eQVzz/h, for the isotope's tabulated quadrupole moment Q (Stone, IAEA, INDC(NDS)-0833, 2021). A site's number counts its element's sites in the structure's order.", "Spin–orbit coupling is left out, which can move the gradients at and beside In. In our tests it moved some heavy elements' by next to nothing, and Bi's in Bi₂Se₃ by over half.", "The remaining notes are on the crystal's structure and ground state.", "The gap of a halide in r²SCAN+rVV10 is typically 25 to 35% too narrow, by our tests."], "values": {"sites": {"K": {"Vzz_1e21_V_per_m2": -1.51, "asymmetry": 0.34, "isotope": "39K", "quadrupole_coupling_size_MHz": 2.2, "highest_NQR_line_MHz": 1.12}, "Zn": {"Vzz_1e21_V_per_m2": -1.13, "asymmetry": 0.6, "isotope": "67Zn", "quadrupole_coupling_size_MHz": 3.35, "highest_NQR_line_MHz": 0.946}, "In": {"Vzz_1e21_V_per_m2": -1.63, "asymmetry": 0.04, "isotope": "115In", "quadrupole_coupling_size_MHz": 30.4, "highest_NQR_line_MHz": 5.06}, "Cl1": {"Vzz_1e21_V_per_m2": 11.7, "asymmetry": 0.22, "Vzz_axis": "towards a neighbouring Zn", "isotope": "35Cl", "quadrupole_coupling_size_MHz": 23.2, "highest_NQR_line_MHz": 11.7}, "Cl2": {"Vzz_1e21_V_per_m2": 10.1, "asymmetry": 0.06, "Vzz_axis": "towards a neighbouring Zn", "isotope": "35Cl", "quadrupole_coupling_size_MHz": 19.9, "highest_NQR_line_MHz": 9.94}, "Cl3": {"Vzz_1e21_V_per_m2": 7.3, "asymmetry": 0.18, "Vzz_axis": "towards a neighbouring Zn", "isotope": "35Cl", "quadrupole_coupling_size_MHz": 14.4, "highest_NQR_line_MHz": 7.25}}}, "structure": {"cell": {"a": 6.607, "b": 6.912, "c": 8.938, "beta": 109.85}, "sites": [["K", "2e", 0.198, 0.25, 0.0321], ["Zn", "2e", 0.7996, 0.25, 0.2195], ["In", "2e", 0.2981, 0.25, 0.5766], ["Cl", "2e", 0.5709, 0.25, 0.3549], ["Cl", "2e", 0.6349, 0.25, 0.9522], ["Cl", "4f", -0.028, 0.495, 0.718]], "relaxed_in": "r²SCAN+rVV10", "starting_structure": "a calculated one from the Alexandria database"}, "ground_state": {"method": "r²SCAN+rVV10", "program": "dft", "energy_above_hull_meV_per_atom": 10, "magnetic_order": "none"}, "notes_on_the_results": {"notes": ["By Löwdin's projections, Cl1's p orbital along the axis of Vzz holds 1.77 electrons, and the two across it 1.92 each on average; Cl2's p orbital along the axis of Vzz holds 1.79 electrons, and the two across it 1.95 each on average; Cl3's p orbital along the axis of Vzz holds 1.82 electrons, and the two across it 1.89 each on average. These counts move charge from anions to cations, so they compare only between sites with like neighbours, and to about 0.03 electron. In our tests an imbalance of under 0.2 electron followed the gradient poorly."]}, "run_times": {"this_property": ["r²SCAN+rVV10 single point with electric field gradients (14 atoms, 96 k-points): 10 s on 16 vCPUs (Intel Xeon).", "r²SCAN+rVV10 single point (14 atoms, 96 k-points): 18 s on 16 vCPUs (Intel Xeon).", "Together these used 7.5 vCPU-minutes."]}}